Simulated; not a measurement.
{"step": "Rh(C2H4)2(Cp)* + O* → Rh(C2H4)2* + cyclo[CH(O)CHCHCHCH]*", "covered_by": "O*, 14 in the cell, or 7.9 a nm²", "abbreviations": {"Cp": "cyclopentadienyl, C5H5"}, "face": "Rh(211)", "about": "Part of a network of reactions for the thermal atomic layer deposition of Rh on itself. The slab was cut from the crystal at rev-vdW-DF2's lattice (a = 3.811 Å), and is 8.4 Å thick, with its lowest 50% of atoms held. It has (111) terraces three atoms wide, between (100) steps. In rev-vdW-DF2's tests of this slab with Cl, CO and an adatom, a finer k-mesh than the energies' moved an energy of adsorption by up to 0.02 eV (1.3%), a wider cell (where the site was the same) by 0.006 eV (0.4%), and more held layers by 0.03 eV (1.7%), where the percentages are of those energies' mean size. The clean slab has no moment in rev-vdW-DF2, but r²SCAN+rVV10 has a magnetic state that is 2 meV an atom lower, which isn't used.", "method": "Plane-wave PAW DFT in our DFT code. rev-vdW-DF2 made the structures and vibrations, from starts that learned potentials proposed, and r²SCAN+rVV10, optB88-vdW and RPBE are single points on those structures. optB88-vdW is close kin to rev-vdW-DF2, so their agreement shows little. RPBE has no dispersion, so it binds large fragments too weakly, to the slab and to each other. A star marks what is adsorbed. Energies are electronic, with no zero-point energy unless they say so. PET-MAD ran with D3 dispersion. The slab is Rh120, with its lowest 60 atoms held, in a cell of 1.78 nm² by 27.5 Å, with a dipole correction. Its k-mesh is 2×2 shifted for structures and 2×2 shifted for energies, which are extrapolated from a Gaussian smearing of 0.2 eV. Each energy had a search for lower electronic states. rev-vdW-DF2's also tested for a magnet, and the other methods have spin only where it found one. In a bond or a structure the slab's atoms are marked (s) and the layer's (l), and z is from the slab's highest atom under the layer alone. Atoms count as bonded within 1.22 times the sum of their covalent radii plus 0.1 Å, and hollows of different stacking aren't told apart. Wavenumbers are with the slab held still, so by the reduced mass the stretch of a bond to one of its atoms is too low, by up to about half where that atom is much the lighter. The layer is held still too, so the stretch of a heavy atom's bond to one of its light atoms can be several times too low. The layer's copies are spectators, and whatever the equation names is added to them. Every structure has that same count, which stay whole on the slab but are arranged anew, and its energy is taken against the layer alone, as its own search arranged it, which needn't be the lowest way. What is added can squeeze the spectators into the rest of a small cell, which can cost more than on a wide face at this coverage. Only a metal atom that is added, bare or in a complex, may bond to spectators, and not if one of its ligands is their like. Any other bond to one counts as another species, and so as another step. Whether such a layer would form, or last at a process's temperature, isn't tested here. Each reactant and product is at its lowest found, in a cell of its own with the whole layer. But Rh(C2H4)2(Cp)* was sought by landing the free molecule, so a lower form may lie behind a barrier. A path may pass through such a form, and the values still count from the given one.", "the_layer_alone_in_rev-vdW-DF2": {"copies_by_their_bonds": {"O to 3 Rh": 13, "O to 2 Rh": 1}}, "search": "The learned potential PET-MAD began 64 scans, and refined the lowest. DFT tried 2 of its lowest paths, and a lower one may exist. Moves between sites, of the spectators too, are taken to be faster than the step.", "known_errors": ["Against 15 barriers of small molecules on Ru, Rh, Ir and NiAl, derived from measurements (three are those of functionals that match molecular beams, one of them RPBE), the mean absolute error was 0.41 eV (46% of the mean size) in rev-vdW-DF2, 0.50 (55%) in r²SCAN+rVV10, 0.35 (39%) in optB88-vdW and 0.16 (18%) in RPBE. On average rev-vdW-DF2 put the 7 from the gas 0.56 eV (77%) too low, the 5 splittings on the surface 0.29 eV (31%) too low and the 3 recombinations 0.28 eV (22%) too high. In rev-vdW-DF2, 29 differences between them of over 0.2 eV (0.87 on average) were 58% off, and 86% had the right sign. So rev-vdW-DF2 missed our pass mark (0.2 eV and 25%, with differences under 50% off and 85% right in sign). RPBE met it. Trends between faces are barely tested. No measured case had a halogen, a precursor or a large ligand, or was on Mo or a silicide.", "In all 26 whole reactions that were checked against tabulated enthalpies (of metal halides, carbonyls and RuO₄), all four methods put the way from the gaseous precursor to the film too far uphill, by a mean 1.6 to 1.9 eV a molecule (47% to 57% of the mean size). Their spread doesn't show this error, and how it's shared among the steps is unknown.", "That check is of clean faces. Among spectators only two values were checked, water's binding among O on Ru and CO's barrier to burning among O on Rh (with 0.44 of a layer, against the measured 0.5), and the mean absolute error was 0.18 eV (20% of the mean size) in rev-vdW-DF2, 0.33 (37%) in r²SCAN+rVV10, 0.18 (21%) in optB88-vdW and 0.27 (30%) in RPBE. These are too few for a pass.", "A lower arrangement may exist. A fragment that is no step's reactant has seldom had such a start.", "Of 161 random states and tops on covered faces, a search twice as long from another seed found one lower by over 0.1 eV for 29 (18%), by 1.12 eV at most, and only a higher one for 25. It found one for 1 of the 2 that had none.", "In 14 random cases with no spin in the narrower cells, VASP's r²SCAN+rVV10 gave the saddles' heights over their two ends within 0.008 eV of this program's on average (1.0% of their mean size), and 0.04 eV at worst."], "outcome": "On the lowest proposed path DFT couldn't converge this step's saddle, so the barrier is only an estimate, which may be too high or too low. The top is no stationary point: DFT relaxed it with its reacting coordinates held where PET-MAD's path was highest, and with springs on any other bond within the adsorbate that was about to part. Its distances from the slab were held too, as a first relaxation slid away from that point or was otherwise unsound. ", "in_rev-vdW-DF2": {"apart": {"Rh(C2H4)2(Cp)*": "Rh to 5 Rh; C to 1 Rh (×5)", "O*": "O to 3 Rh"}, "at_the_top": {"bonds_to_the_slab_Å": {"Rh1–Rh(s)": [2.91, 2.98], "C2–Rh(s)": [2.27], "H3–Rh(s)": [1.82], "C16–Rh(s)": [2.22], "H17–Rh(s)": [1.94], "O24–Rh(s)": [2.0, 2.0, 2.07]}, "own_bonds_Å": {"Rh1–C2": 2.19, "C2–H3": 1.17, "Rh1–C5": 2.17, "C2–C5": 1.41, "Rh1–C8": 2.26, "Rh1–C11": 2.21, "C8–C11": 1.4, "Rh1–C14": 2.3, "Rh1–C16": 2.43, "C14–C16": 1.45, "C16–H17": 1.16, "Rh1–C18": 2.37, "C16–C18": 1.43, "Rh1–C20": 2.4, "C18–C20": 1.41, "Rh1–C22": 2.33, "C14–C22": 1.43, "C20–C22": 1.42}, "bader_charge_e": -0.23, "bader_charges_e": {"Rh1": 0.48, "C2": -0.18, "C5": -0.07, "C8": -0.1, "C11": -0.08, "C14": -0.07, "C16": -0.16, "C18": -0.07, "C20": -0.06, "C22": -0.06, "O24": -0.79}, "work_function_eV": {"the_layer_alone": 5.82, "with_it": 4.55}, "wavenumbers_cm-1": "48 60 91 99 137 146 156 170 189 194 207 219 226 242 256 296 301 342 352 403 440 484 525 536 672 715 745 778 788 801 815 827 869 897 902 917 922 923 941 963 975 1032 1042 1066 1106 1112 1155 1195 1207 1214 1232 1299 1346 1400 1404 1409 1429 1468 1500 2128 2239 3022 3037 3037 3052 3108 3112 3129 3136 3148 3155 3177", "to_the_nearest_spectators_Å": ["H10–O(l) 2.17", "H19–O(l) 2.37", "H3–O(l) 2.89"]}}, "notes": ["Some of the clean face's values are from a cell of another width.", "The clean face's top is no saddle.", "The two faces' tops are bound in unlike ways, so their difference includes a change of path."], "doubts": ["Some of these results are doubtful; see the notes after them."], "notes_on_the_results": {"doubts": ["Rh(C2H4)2(Cp)* has a ring that lies on the surface, and holds its Rh by only one carbon, so it's well on the way to splitting.", "In rev-vdW-DF2 2 of 4 starts of Rh(C2H4)2(Cp)* didn't stay as they were. The lowest of those became Rh(C2H4)(Cp)* + C2H4*, 0.45 eV below the given state, which may be short-lived.", "Rh(C2H4)2(Cp)* on the clean face has a ring that lies on the slab, and holds its Rh by only one carbon, so it's well on the way to splitting.", "In rev-vdW-DF2 3 of 4 starts of Rh(C2H4)2(Cp)* on the clean face didn't stay as they were. The lowest of those became Rh(C2H4)* + (Cp)* + C2H4*, 1.59 eV below the given state, which may be short-lived."]}, "run_times": ["a search for a fragment's layers with the learned potential PET-MAD (160 atoms): 5,590 s on 16 vCPUs (Intel Xeon).", "anneals by molecular dynamics, and relaxations with a learned potential, and not DFT (134 atoms): 45 s on one shared H100.", "relaxations with a learned potential, and not DFT (134 atoms): 1 s on one shared H100.", "rev-vdW-DF2 relaxation of a slab in our DFT code, 5 runs (134 atoms): 206 to 1,100 s each on 16 vCPUs (AMD EPYC, Intel Xeon).", "rev-vdW-DF2 single point on a slab in our DFT code, with a search for lower electronic states, 4 runs (134 to 158 atoms): 84 to 2,388 s each on 16 vCPUs (AMD EPYC, Intel Xeon).", "a search for a fragment's poses with the learned potential PET-MAD (143 atoms): 2,230 s on 16 vCPUs (AMD EPYC).", "a search for a step's saddles with the learned potential PET-MAD, 2 runs (144 to 158 atoms): 6,870 to 7,458 s each on 16 vCPUs (AMD EPYC).", "a search for a fragment's poses among spectators with the learned potential PET-MAD (157 atoms): 2,822 s on 16 vCPUs (AMD EPYC).", "rev-vdW-DF2 search for a saddle and its ends in our DFT code, with the learned potential PET-MAD choosing the steps (158 atoms): 39,294 s on 16 vCPUs (Intel Xeon).", "r²SCAN+rVV10 single point on a slab in our DFT code, with a search for lower electronic states, 2 runs (134 to 158 atoms): 945 to 1,319 s each on 16 vCPUs (Intel Xeon).", "optB88-vdW single point on a slab in our DFT code, with a search for lower electronic states, 2 runs (134 to 158 atoms): 98 to 476 s each on 16 vCPUs (AMD EPYC, Intel Xeon).", "RPBE single point on a slab in our DFT code, with a search for lower electronic states, 2 runs (134 to 158 atoms): 69 to 394 s each on 16 vCPUs (AMD EPYC, Intel Xeon).", "rev-vdW-DF2 relaxation of a held top in our DFT code, with the learned potential PET-MAD choosing the steps (158 atoms): 2,798 s on 16 vCPUs (Intel Xeon).", "rev-vdW-DF2 force constants of an adsorbate by finite differences in our DFT code, 4 runs (158 atoms): 2,857 to 7,818 s each on 16 vCPUs (AMD EPYC, Intel Xeon)."]}